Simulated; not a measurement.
{"formula": "EuH2", "space_group": "Pnma", "property": "band gap", "method": {"name": "HSE06, without phonons or spin–orbit coupling", "program": "our DFT code", "known_error": "In our tests on three rock-salt chalcogenides of divalent europium, HSE06's gap was 1 to 1.5 eV narrower than the measured one, and we have no test on its other compounds."}, "notes": ["The least direct gap is taken within one spin.", "With divalent europium this gap depends on the code: VASP's is usually about 0.3 eV narrower than our DFT code's.", "HSE06's band edges were sought on its k-mesh, at points where the ground state's bands lie at or near their edges, and where its own levels pointed to a narrower gap. So a place that symmetry doesn't fix is usually taken from those bands, and is only rough.", "HSE06 with spin–orbit coupling isn't set up here for magnets.", "Coordinates of k are in the reciprocal axes of the conventional cell.", "The remaining notes are on the crystal's structure and ground state.", "r²SCAN can make the volume of a compound of divalent Eu 5% too small.", "r²SCAN puts europium's filled 4f states too high, so the real gap may be much wider than r²SCAN's.", "r²SCAN can choose the wrong magnetic order, or give one to a crystal that really has none."], "caution": "The crystal's structure or ground state is in some doubt; see the notes after the results.", "structure": {"cell": {"a": 6.109, "b": 3.709, "c": 7.076}, "sites": [["Eu", "4c", 0.2418, 0.25, 0.115], ["H", "4c", 0.3568, 0.25, 0.4309], ["H", "4c", 0.4687, 0.25, 0.82]], "relaxed_in": "r²SCAN", "starting_structure": "a measured one, of the deuterated compound, from the Crystallography Open Database"}, "values": {"band_gap_eV": 1.74, "gap_type": "indirect", "valence_top_at": "zone-boundary point k = (0.5, 0, 0)", "conduction_bottom_at": "near k = (0.42, 0.36, 0)", "least_direct_gap_eV": 1.83, "least_direct_gap_at": "near k = (0.42, 0.36, 0)", "band_gap_with_spin_orbit_eV": null}, "measured": ["Measured: band gap 1.85 eV (optical absorption)."], "ground_state": {"method": "r²SCAN", "program": "our DFT code", "energy_above_hull_meV_per_atom": 0, "band_gap_eV": 0.4, "magnetic_order": "ferromagnetic"}, "notes_on_the_results": {"notes": ["Both edges belong to the majority spin.", "The remaining notes are on the crystal's structure and ground state.", "Its volume ends 6% smaller than in the measured structure from which it began, which is beyond the usual error.", "Learned potentials relaxed some other structures of this formula and put them higher, and DFT didn't calculate them, so one may still be lower."]}, "run_times": {"this_property": ["Our DFT code, HSE06 single point with band energies (12 atoms, 54 k-points, bands at 12 k-points, spin-polarised): 40 s on 16 vCPUs (AMD EPYC)."]}}